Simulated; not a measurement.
{"formula": "Mg3Al2Si3O12", "space_group": "Ia-3d", "property": "the electronic and static permittivities, Born charges and optical vibrations at Γ", "method": {"name": "the dielectric response, starting from the crystal as relaxed in revPBE+D3", "program": "our DFT code", "run_in": "revPBE+D3", "as_run": ["Our DFT code calculated the response to a field and the vibrations at Γ by perturbation theory in revPBE+D3, for the relaxed crystal."], "by_quantity": ["birefringence: revPBE+D3, of the electrons alone, at long wavelengths; in size", "refractive index: revPBE+D3, of the electrons alone, at long wavelengths"], "in_general": "Perturbation theory gives the electronic permittivity and, except in most magnets, the Born charges. Where it can't take the ground state's functional, another stands in. Harmonic vibrations give the ions' part. Against measurements, r²SCAN's electronic permittivity was typically 5% off (HSE06's 2%), at worst 31% high or 66% low, and the top frequency 3%. Across 120 crystals, r²SCAN's static permittivity was typically 4% off below 20, and 21% above. Our DFT code gives the electrons' response and force constants. A repeat uses VASP. Our own scripts take slopes where runs give only forces or Berry phases, impose symmetry and sum rules, find the modes, and apply Gonze and Lee's formulas."}, "notes": ["Our DFT code calculated the response to a field and the vibrations at Γ by perturbation theory in revPBE+D3, for the relaxed crystal."], "structure": {"cell": {"a": 11.469}, "sites": [["Mg", "24c", 0.125, 0, 0.25], ["Al", "16a", 0, 0, 0], ["Si", "24d", 0.375, 0, 0.25], ["O", "96h", 0.0327, 0.5519, 0.3468]], "relaxed_in": "revPBE+D3", "starting_structure": "a measured one from the Crystallography Open Database"}, "values": {"electronic_permittivity": 3.08, "static_permittivity": 12.1, "refractive_index": 1.755, "birefringence": 0, "lowest_optical_vibration_at_Γ_in_cm⁻¹": 137, "highest_vibration_at_Γ_without_the_longitudinal_shift_in_cm⁻¹": 1043, "highest_vibration_at_Γ_with_the_longitudinal_shift_in_cm⁻¹": 1043}, "notes_on_the_results": {"notes": ["Electronic permittivity ε∞, with the ions held: 3.08. Well below the gap and above the vibrations, the mean gives a refractive index of 1.755.", "Born charges in e, as means over directions: Mg +2.28 (principal values +1.98, +2.42 and +2.43), Al +3.12 (principal values +2.73, +3.32 and +3.32), Si +3.05, O −1.85 (principal values −2.40, −1.60 and −1.55).", "Static permittivity, with the ions free and the cell held: 12.1. Of the 9.04 that the ions add to the mean, 1.99 comes from the vibration at 196 cm⁻¹ (kinetic energy 79% Mg and 13% O), 1.62 from that at 141 cm⁻¹ (69% Mg and 20% O) and 1.23 from that at 444 cm⁻¹ (56% Al and 38% O). The lowest vibration that adds 0.1 or more is at 137 cm⁻¹ (56% O, 20% Si and 14% Al), and adds 0.65. The polar vibrations' mean frequency, weighted by what each adds and taken over inverse squares, is 213 cm⁻¹.", "Optical vibrations at Γ, without the longitudinal shift, run from 137 to 1043 cm⁻¹, and number 237. The lowest one's kinetic energy is 56% O, 20% Si and 14% Al, and the highest one's 62% O and 37% Si. With the field that a long polar wave brings, the polar vibrations reach 1031 cm⁻¹ at most, so the highest frequency is still the 1043 of one that isn't polar."]}, "run_times": {"this_calculation": ["Our DFT code, revPBE+D3 DFPT Γ-point phonons, permittivity and Born charges with their ground state (80 atoms, 3×3×3 k-mesh, 3×3×3 k-mesh for the density and further k-points of its own for the field's response): 2.2 min on 16 vCPUs (AMD EPYC)."]}}